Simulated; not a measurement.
{"formula": "Cs2AgBiF6", "space_group": "Fm-3m", "property": "band gap under pressure", "method": {"name": "r²SCAN, from cells of slightly less and more volume with the shape and atoms relaxed, at 0 K", "program": "dft", "known_error": "In our tests of r²SCAN on nine mostly stiff crystals without moments, the gap's dE/d ln V was on average 1.0 eV from the measured one and its dE/dP 7 meV per GPa, though a soft crystal's error per GPa can be many times that."}, "notes": ["The slopes leave out spin–orbit coupling, which can change them.", "The remaining notes are on the crystal's structure and ground state.", "r²SCAN puts Cu's and Ag's filled d levels too high, so such a compound's gap is typically 1 to 2 eV too narrow, and can close.", "With spin–orbit coupling a gap in r²SCAN is usually too narrow, so it needn't be nearer the real one than the gap without."], "caution": "Some of these results are doubtful; see the notes after them.", "structure": {"cell": {"a": 9.358}, "sites": [["Cs", "8c", 0.25, 0.25, 0.25], ["Ag", "4a", 0, 0, 0], ["Bi", "4b", 0.5, 0.5, 0.5], ["F", "24e", 0.2588, 0, 0]], "relaxed_in": "r²SCAN", "starting_structure": "a calculated one from the Materials Project"}, "values": {"gap_slope_with_pressure_meV_per_GPa": -32.9, "gap_slope_with_log_volume_eV": 1.43, "least_direct_gap_slope_with_log_volume_eV": 0.49, "hydrostatic_bulk_modulus_GPa": 43.4}, "ground_state": {"method": "r²SCAN", "program": "dft", "energy_above_hull_meV_per_atom": 7, "band_gap_eV": 3.19, "band_gap_with_spin_orbit_eV": 2.73, "magnetic_order": "none"}, "notes_on_the_results": {"notes": ["With 2% less and more volume (steps of 0.02 in ln V), and the shape and atoms relaxed, the pressure changes by +0.92 and −0.81 GPa, which is a bulk modulus of 43.4 GPa.", "The r²SCAN gap changes by −29 meV when squeezed and by +28 meV when stretched, so dE/d ln V is 1.43 eV and dE/dP is −32.9 meV per GPa.", "The least direct gap changes by −9 meV when squeezed and by +10 meV when stretched, so its dE/d ln V is 0.49 eV and its dE/dP is −11.4 meV per GPa.", "A slope of under 1 eV in the volume is within the method's error, so even its sign is unsure."]}, "run_times": {"this_property": ["r²SCAN relaxation in a fixed cell, 3 runs (10 atoms, 6×6×6 k-mesh): from 11 s (2 steps) to 21 s (3 steps) on 4 vCPUs (Intel Xeon), summing to 52 s.", "r²SCAN single point with band energies, 3 runs (10 atoms, 4×4×4 k-mesh, bands at 23 k-points): 8 s each on 4 vCPUs (Intel Xeon), summing to 24 s.", "Together these used 5.1 vCPU-minutes."]}}